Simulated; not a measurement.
{"formula": "Ca4N4Se", "space_group": "Pnma", "property": "relaxed structure and formation energy", "method": {"name": "r²SCAN", "program": "dft", "known_error": "On compounds other than oxides and halides in our tests, it missed measured formation enthalpies by 0.06 eV per atom and volumes by 1.6% on average. Its competing phases and elements may have used any of our builds. Put on one zero, their energies agreed within 0.13 meV per atom in nine of ten, but about one magnetic run in fifty ended in another state."}, "notes": ["A learned potential took the relaxation's first steps, and DFT finished it. No distortion of lower symmetry was looked for, except any that an order of spins or orbitals brings, so the crystal may be unstable against one.", "The hull is built from a list of measured and predicted phases of these elements, in the same method. Most of those were relaxed by a learned potential and then loosely by DFT, which in a few left the potential's cell as it was.", "The states at the Fermi level are averaged over about 0.1 eV.", "A label such as Ca1 counts that element's sites, in the structure's order.", "The formation energy is relative to fcc Ca, N₂ molecules and trigonal Se.", "Our list of phases has no other structure of this formula, so none was compared.", "The relaxed crystal is itself among the listed phases, one from the Materials Project."], "values": {"formation_energy_eV_per_atom": -1.064, "energy_above_hull_meV_per_atom": 57, "cohesive_energy_eV_per_atom": 4.4, "band_gap_eV": 0.0, "states_at_fermi_level_per_eV_per_atom": 0.37, "unenhanced_sommerfeld_coefficient_mJ_per_K2_per_mol_of_atoms": 0.86, "density_g_per_cm3": 3.15, "volume_Å3_per_atom": 17.29, "magnetic_order": "none", "dimensions_of_bonding": 3, "is_polar": false, "nearest_neighbours_Å": {"N–N": 1.3, "Ca–N": 2.2, "Ca–Se": 2.96}, "neighbours": {"Ca1": "6 N at 2.24 to 2.55 Å", "Ca2": "5 N (1 at 2.30, 2 at 2.48 and 2 at 2.63 Å) and 2 Se at 3.07 Å", "Ca3": "5 N (1 at 2.20, 2 at 2.53 and 2 at 2.55 Å) and 2 Se at 2.96 Å", "Ca4": "4 N (2 at 2.48 and 2 at 2.55 Å) and 3 Se (2 at 2.96 and 1 at 3.18 Å)", "N1 and N3": "1 N at 1.30 Å and 5 Ca at 2.26 to 2.55 Å", "N2 and N4": "1 N at 1.34 Å and 5 Ca (1 at 2.20 to 2.24 and 4 at 2.48 to 2.63 Å)", "Se": "7 Ca (4 at 2.96, 2 at 3.07 and 1 at 3.18 Å)"}, "shortest_distances_of_other_pairs_Å": {"Ca–Ca": 3.24}, "lowest_mixture_of_other_formulas": [{"formula": "CaN2", "space_group": "I4/mmm", "share_of_atoms": 0.444, "formation_energy_eV_per_atom": -0.648, "structure_is_from": "the Materials Project"}, {"formula": "Ca6N2Se3", "space_group": "R-3c", "share_of_atoms": 0.407, "formation_energy_eV_per_atom": -1.735, "structure_is_by_analogy": true}, {"formula": "CaN", "space_group": "C2/m", "share_of_atoms": 0.148, "formation_energy_eV_per_atom": -0.856, "structure_is_by_analogy": true}], "energy_above_that_mixture_meV_per_atom": 57}, "structure": {"cell": {"a": 12.824, "b": 3.632, "c": 13.36}, "sites": [["Ca", "4c", 0.0069, 0.25, 0.1158], ["Ca", "4c", 0.2425, 0.25, 0.7417], ["Ca", "4c", 0.267, 0.25, 0.4686], ["Ca", "4c", 0.4588, 0.25, 0.8675], ["N", "4c", 0.093, 0.25, 0.968], ["N", "4c", 0.1099, 0.25, 0.2509], ["N", "4c", 0.1326, 0.25, 0.8781], ["N", "4c", 0.1679, 0.25, 0.3345], ["Se", "4c", 0.3654, 0.25, 0.0882]], "relaxed_in": "r²SCAN", "before_relaxation": {"source": "a calculated one from the Materials Project", "space_group": "Pnma", "cell": {"a": 12.875, "b": 3.638, "c": 13.401}, "sites": [["Ca", "4c", 0.0068, 0.25, 0.1159], ["Ca", "4c", 0.242, 0.25, 0.7414], ["Ca", "4c", 0.2676, 0.25, 0.4685], ["Ca", "4c", 0.4588, 0.25, 0.8678], ["N", "4c", 0.0933, 0.25, 0.968], ["N", "4c", 0.1102, 0.25, 0.2507], ["N", "4c", 0.1322, 0.25, 0.8775], ["N", "4c", 0.1678, 0.25, 0.3346], ["Se", "4c", 0.3655, 0.25, 0.0876]]}}, "notes_on_the_results": {"notes": ["Through its 4 to 6 N and 0 to 3 Se, each Ca shares faces with 1 to 3 Ca, edges with 6 to 8 Ca, and corners with 6 to 10 Ca.", "No lower state came from starting with parallel or opposed spins. The first, coarse run had moments, which died in the relaxation."]}, "run_times": {"relaxation_and_ground_state": ["The learned potential PET-MAD, first guess at the structure, which DFT may not use (36 atoms): 16 s on 4 vCPUs (AMD EPYC).", "r²SCAN single point, 12 runs: from 17 s (36 atoms, 72 k-points, light settings) to 79 s (72 atoms, 36 k-points, spin-polarised, light settings) on 16 vCPUs (AMD EPYC), summing to 7.3 min.", "r²SCAN relaxation, 2 runs (36 atoms, 56 k-points, spin-polarised, 7 steps): 1.8 to 2.0 min each on 16 vCPUs (AMD EPYC).", "r²SCAN single point with band energies (36 atoms, 99 k-points, bands at 94 k-points): 56 s on 16 vCPUs (AMD EPYC).", "Together these used 3.2 vCPU-hours."]}}